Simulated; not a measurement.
{"defect": "B in place of Si", "place": "2.0 Å into the Si from interface 1, the (001) interface of Si₀.₇₅Ge₀.₂₅ under Si", "stack": "Si₀.₇₅Ge₀.₂₅ on Si(001)", "series": ["an impurity on one Si site of Si (at atom Si140) in a stack of Si₀.₇₅Ge₀.₂₅ on Si(001), by its element"], "model": "The clean cell has 240 atoms and is 12.2 × 12.2 Å in the plane. It repeats 17 Å of Si₀.₇₅Ge₀.₂₅ and 16 Å of Si, with no vacuum. The cell is a coherent (001) superlattice of 17 Å of Si₀.₇₅Ge₀.₂₅ and 16 Å of Si, with Si's r²SCAN lattice constant in the plane (a = 5.444 Å). The Si₀.₇₅Ge₀.₂₅ is compressed by 0.9%. The alloy is quasi-random, with nearly its mean composition in each plane, and its band edges are those of a small cell that was chosen to match larger random ones'. It was built from the ideal lattices, and r²SCAN relaxed its atoms and, with the alloy ordered, its period.", "method": "Plane-wave PAW DFT in our DFT code, with waves that fade out about a cutoff of 510 eV and end at 561, the one k-point (¼, ¼, ¼) and 0.01 eV of Gaussian smearing. The meta-GGA r²SCAN and the screened hybrid HSE06 each relaxed all the atoms, at a fixed lattice. The learned potential PET-MAD, which knows no charge, relaxed 46 starts near this site and proposed 10 forms. Rough neutral single points, and then the relaxed states' orbitals, suggested which charges could be stable with the Fermi level between about -0.3 and 1.1 eV on HSE06's scale below. No charge past ±4 was tried, nor past ±2 in a cell that differs from the clean one only by an O atom or an added H. r²SCAN relaxed the likeliest forms, and some that were built by rule, with the charge +1, 0 or −1. In each charge that it held, it also relaxed any new form among the lowest two that another learned potential found from those forms and 32 or more distortions. That search had two rounds, whose starts and forms are counted together, repeats included. The second had more and other distortions, and handed up to twice as many forms to r²SCAN. HSE06 relaxed the lowest of them and further starts, with the charge −1. Each charge's lowest state was then solved again, in every functional, with a free spin and a search for lower electronic states. A charge counts only if it stays at the defect. Its periodic images are removed by this study's own solution of Komsa and Pasquarello's model, with a Gaussian charge and a fitted dipole between layers of calculated permittivity, lined up at the far atoms. As a check, HSE06 relaxed each state again in a cell of twice the area, without that search. A layer's band edges are calculated apart, in the same functional on a k-mesh, and lined up by the potential at its inner atoms. They are the bulk material's, and lack a thin layer's confinement, though a monolayer's are those of the lone sheet. A crystal's have r²SCAN's shift from spin–orbit coupling, which nothing else has, and a glass's lie in the tails of its bands. No energy has vibrations or temperature.", "known_errors": "Against 10 measured levels of dangling bonds at Si and SiC under SiO₂, HSE06 was 0.58 eV off on average (28% of the gap). That failed our check, as it did no better between like cases than predicting no change. On Si its +1/0 levels were on average 0.31 eV too low (28%), and its 0/−1 levels 0.13 eV too high (12%). On SiC those of a C adatom over a second-layer C, which may not be the measured centre, were 2.01 eV too high (62%). Against 46 measured levels of main-group defects in bulk crystals, placed in the middle of such stacks' channels, HSE06 gave a value for 43, and was 0.13 eV off on average (7% of the gap). That missed our marks, but beat predicting no change between like cases. Against 24 measured levels of transition metals placed likewise, HSE06 was 0.18 eV off on average (13% of the gap). That passed our check. Against 7 measured valence offsets of heterojunctions, HSE06 was 0.12 eV off on average (23% of their size). That missed our marks, but beat predicting no change between like cases. HSE06's isotropic hyperfine couplings were a median of 22% from 9 measured ones. That missed our marks, but beat predicting no change between like cases. This stack's HSE06 barrier for holes from Si₀.₇₅Ge₀.₂₅ into Si, as a mean over its interfaces, is 0.04 eV (21%) over the median of 4 laboratories' measurements. A 4×4 k-mesh moved r²SCAN's formation energies of seven defects by up to 0.03 eV (about 1%) in a stack on Si that is 12 Å wide, and a Si vacancy's by 0.18 eV (about 5%) in one of 11 Å. The search for forms had one round unless the method says two, and it can miss a lower one, above all in a glass. After one round, a harder search put some charge over 0.1 eV lower in r²SCAN in 18 of 70 random defects, by 0.55 eV on average (19% of those formation energies) and up to 1.3. After two, a third round did so in 8 of 50 others, by 0.47 eV on average (23% of those formation energies) and up to 1.0. A state with fewer than two unpaired electrons had our DFT code's light search for lower electronic states, and its standard one lowered none of 180 such states. In 139 defects, VASP's r²SCAN levels on the same structures differed by 0.02 eV on average (0.8% of the first layer's HSE06 gap).", "notes": ["Other charges were tried only in r²SCAN, which gave none that HSE06 took up. This cell can't show a shallow level."], "conventions": "Edges, levels and orbitals count from each functional's own valence edge of Si₀.₇₅Ge₀.₂₅, where that layer comes nearest to the defect. A formation energy has the Fermi level there, and exchanges atoms with α-rhombohedral B and Si. A solid element has its r²SCAN structure, a dense k-mesh, and no spin unless it's Cr, Mn, Fe, Co or Ni. Atoms keep their numbers in the clean stack. The near atoms' places count from the defect's centre, with z across the layers. Each is at its periodic image nearest that, so a bond may cross the cell's edge. An IAO charge is an atom's charge in our DFT code's intrinsic atomic orbitals.", "the_site_in_the_clean_stack_in_HSE06": {"atoms": [{"atom": "Si140", "bonds_angstrom": ["Si 2.354", "Si 2.355", "Si 2.359", "Si 2.362"], "bond_angles_degrees": [108.4, 109.5, 109.5, 109.5, 109.8, 110.1], "iao_charge": 0.0}]}, "band_edges_eV": {"HSE06": {"Si₀.₇₅Ge₀.₂₅": {"valence": 0.0, "conduction": 0.91}, "Si": {"valence": -0.26, "conduction": 0.86}}, "HISS": {"Si₀.₇₅Ge₀.₂₅": {"valence": 0.0, "conduction": 1.17}, "Si": {"valence": -0.28, "conduction": 1.12}}, "TASK": {"Si₀.₇₅Ge₀.₂₅": {"valence": 0.0, "conduction": 0.83}, "Si": {"valence": -0.25, "conduction": 0.75}}, "r²SCAN": {"Si₀.₇₅Ge₀.₂₅": {"valence": 0.0, "conduction": 0.57}, "Si": {"valence": -0.24, "conduction": 0.52}}, "G₀W₀ from HSE06, in the bulk crystal, on HSE06's scale, with no like correction to the defect's levels": {"known_error": "G₀W₀'s edges aren't shown to be better than the hybrids'. It has no vertex terms or vibrations, its gap of Si is 1.41 eV, or 26% over the 1.12 measured at room temperature, and a start from r²SCAN made seven crystals' gaps 6 to 15% narrower.", "Si₀.₇₅Ge₀.₂₅": {"valence": -0.55, "conduction": 0.62}, "Si": {"valence": -0.81, "conduction": 0.6}}}, "lowest held charges as the Fermi level rises through the gap of Si₀.₇₅Ge₀.₂₅": {"HSE06": ["−1"], "HISS": ["−1"], "TASK": ["−1"], "r²SCAN": ["−1"]}, "charge_states": [{"charge": "−1", "formation_energy_eV": {"HSE06": 1.01, "HISS": 1.38, "r²SCAN": 0.71}, "in_HSE06": {"net_spin_moment_mu_B": 0, "atoms": [{"atom": "B241", "bonds_angstrom": {"Si130": 2.076, "Si150": 2.077, "Si145": 2.082, "Si125": 2.085}, "bond_angles_degrees": [108.3, 109.3, 109.4, 109.7, 109.8, 110.3], "iao_charge": -0.79}], "new_bonds_angstrom": {"Si125–B241": 2.08, "Si130–B241": 2.08, "Si145–B241": 2.08, "Si150–B241": 2.08}, "largest_move_of_a_host_atom_angstrom": {"within 5 Å": 0.28, "beyond": 0.06}, "included_correction_for_periodic_images_eV": 0.04, "near_atoms_angstrom": {"B241": [0.0, 0.0, 0.0], "Si130": [0.57, -1.61, -1.17], "Si150": [1.61, 0.54, 1.2], "Si145": [-1.62, -0.55, 1.19], "Si125": [-0.55, 1.61, -1.2], "Si156": [1.2, 2.38, 2.66], "Si133": [3.57, 1.19, 0.01], "Si116": [1.17, 2.37, -2.68], "Si131": [-1.21, 3.56, -0.01], "Si152": [2.39, -1.18, 2.66], "Si155": [-2.4, 1.17, 2.66], "Si160": [-1.21, -2.38, 2.66], "Ge120": [-1.16, -2.42, -2.65], "Si135": [-3.58, -1.21, 0.01], "Si115": [-2.4, 1.23, -2.65], "Si112": [2.38, -1.22, -2.67], "Si132": [1.21, -3.58, 0.0]}}, "change of HSE06's formation energy in a cell of twice the area, eV": -0.01}], "charges_tried_and_not_held": {"r²SCAN": {"+1": "a hole lay in the stack's own filled states, wholly or in part", "0": "a hole lay in the stack's own filled states, wholly or in part"}}, "agreement_of_the_functionals": {"formation_energies_of_one_sign": "1 of 1"}, "run_times": ["r²SCAN relaxation in our DFT code (240 atoms): 38 s on 16 vCPUs (AMD EPYC).", "search of the defect's forms with the learned potential PET-MAD, 2 runs (240 atoms): 199 to 260 s each on 16 vCPUs (AMD EPYC).", "r²SCAN single point with a search for lower states in our DFT code (240 atoms): 121 s on 16 vCPUs (AMD EPYC).", "r²SCAN rough single points on the proposed forms in our DFT code, 2 runs (240 atoms): 32 to 125 s each on 16 vCPUs (AMD EPYC 9755, Intel Xeon 6975P-C).", "r²SCAN relaxation in our DFT code, 13 runs (240 atoms): 10 to 16 s each on one H100.", "relaxations with a learned potential, and not DFT, 2 runs (240 atoms): 5 to 7 s each on one shared H100.", "r²SCAN single point with a search for lower states in our DFT code (240 atoms): 19 s on one H100.", "HSE06 relaxation in our DFT code, 2 runs (240 to 480 atoms): 15 to 34 s each on one H200.", "HSE06 single point with a search for lower states in our DFT code (240 atoms): 36 s on one H200.", "HSE06 relaxation in our DFT code, 2 runs (240 to 480 atoms): 15 to 32 s each on one H100.", "HSE06 single point with a search for lower states in our DFT code (240 atoms): 39 s on one H100.", "HISS single point with a search for lower states in our DFT code (240 atoms): 49 s on one H100.", "HISS single point with a search for lower states in our DFT code (240 atoms): 59 s on one H200.", "TASK single point with a search for lower states in our DFT code (240 atoms): 12 s on one H100.", "TASK single point with a search for lower states in our DFT code (240 atoms): 140 s on 16 vCPUs (AMD EPYC)."]}